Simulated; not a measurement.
{"formula": "MnNiRhZn", "space_group": "F-43m", "property": "plasma frequency and Fermi velocity", "method": {"name": "r²SCAN", "program": "The DFT code and BoltzTraP2 26.3.1", "known_error": "In our tests on 28 metals, its plasma frequencies missed the measured ones by 13% in the median and were mostly too high, most of all in the magnets Fe and FeSn, at 1.7 and 2.6 times the measured."}, "notes": ["BoltzTraP2 interpolated the bands from 145 irreducible k-points. The sums over the Fermi surface are at 300 K, without spin–orbit coupling. The plasma frequency is Drude's, unscreened. All electrons are taken to have one mean free path λ, which isn't calculated. Correlations that make electrons heavier are left out.", "These are the figures of the magnetic order that is given, and can change much with that order.", "The remaining notes are on the crystal's structure and ground state.", "r²SCAN can give a metal moments that are too large, or that the real one lacks, and can choose the wrong order."], "values": {"plasma_frequency_eV": 4.56, "rms_fermi_velocity_1e5_m_per_s": 5.47, "resistivity_times_mean_free_path_1e-16_ohm_m2": 13.3, "spin_polarisation_of_current_percent": 17}, "structure": {"cell": {"a": 5.896}, "sites": [["Mn", "4a", 0, 0, 0], ["Ni", "4c", 0.25, 0.25, 0.25], ["Rh", "4d", 0.75, 0.75, 0.75], ["Zn", "4b", 0.5, 0.5, 0.5]], "relaxed_in": "r²SCAN", "starting_structure": "a calculated one from the Alexandria database"}, "ground_state": {"method": "r²SCAN", "program": "dft", "energy_above_hull_meV_per_atom": 8, "magnetic_order": "ferromagnetic"}, "notes_on_the_results": {"notes": ["The mean plasma frequency is 3.49 eV for the majority spin and 2.93 eV for the minority spin, which add in squares. In these sums the two spins have 0.18 and 0.16 states per eV and atom, with root-mean-square velocities of 5.81 and 5.09 × 10⁵ m/s. With one relaxation time, the current's spin polarisation is 17%, in favour of the majority spin."]}, "run_times": {"this_property": ["r²SCAN single point with band energies, 3 runs (4 atoms, 16×16×16 k-mesh, spin-polarised): from 19 s (bands at 56 k-points) to 34 s (bands at 320 k-points) on 4 vCPUs (AMD EPYC), summing to 74 s.", "BoltzTraP2, band interpolation and Boltzmann transport, 2 runs (4 atoms, 9 bands): 15 s (56 irreducible k-points) and 15 s (145 irreducible k-points) on 4 vCPUs (AMD EPYC).", "Together these used 6.9 vCPU-minutes."]}}